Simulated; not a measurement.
{"formula": "Fe(BF4)2", "space_group": "C2/m", "property": "surface energy and band edges", "of": {"face": "(1 1 0)", "termination": "F, with F at 0.09 Å and B at 0.71 Å beneath it as cut"}, "method": {"name": "r²SCAN+U+rVV10 (U = 2.5 eV on Fe) on a slab, with HSE06 for the band edges that are marked so", "program": "dft", "known_error": "Magnets with a gap are untested, and on ten faces of other crystals ionisation energies were on average 0.8 eV too low in r²SCAN and 0.4 eV off in HSE06, and up to 1.7 and 1.1 too low. No slab in those tests had a U."}, "notes": ["The slab was started in the crystal's magnetic order, and no other was tried at the face.", "Layers, chains or molecules can stay where the learned potential left them, with forces under the limit, so the outer atoms' moves are unsure.", "The moments are sizes, for each element's outermost atoms, however deep those lie. Each is within a sphere whose radius is about 0.4 of its atom's shortest bond, so a change in that bond at the face changes the value by that alone.", "The cut breaks no bond between nearest neighbours.", "In the slab's middle, the orbitals that have a U started from the crystal's own filling. Near its faces they went on from a thinner slab's, which had started from that too. The free atoms were slightly shaken. The outer ions' other fillings weren't searched, and one may lie lower.", "The slab is bare and stoichiometric. A learned potential (PET-OMat) chose its cut and starting positions, from which r²SCAN+U+rVV10 relaxed it, with its middle held. A reconstruction may have been missed.", "The remaining notes are on the crystal's structure and ground state.", "In our tests on five chlorides and bromides, the gap in r²SCAN with a U was up to 1.5 eV too narrow. We have tested no fluoride, whose gap may be several eV too narrow.", "r²SCAN+U+rVV10 can choose the wrong magnetic order, or give one to a crystal that really has none."], "caution": "Some of these results are doubtful; see the notes after them.", "structure": {"cell": {"a": 9.379, "b": 5.655, "c": 4.838, "beta": 103.61}, "sites": [["Fe", "2a", 0, 0, 0], ["B", "4i", 0.1982, 0, 0.6709], ["F", "4i", 0.1578, 0, 0.3658], ["F", "4i", 0.3454, 0, 0.7611], ["F", "8j", 0.1295, 0.1966, 0.7686]], "relaxed_in": "r²SCAN+U+rVV10 (U = 2.5 eV on Fe)", "starting_structure": "a calculated one from the Alexandria database", "slab": {"atoms": 110, "thickness_A": 24.0, "surface_cell": {"a": 6.54, "b": 8.0, "gamma": 97.2}}}, "values": {"surface_energy_J_per_m2": 0.11, "ionisation_energy_eV": 7.94, "electron_affinity_eV": 4.38, "ionisation_energy_hse06_eV": 8.27, "electron_affinity_hse06_eV": 3.89, "gap_at_face_eV": 3.56, "tensile_surface_stress_averaged_over_directions_N_per_m": 0.2, "outer_atoms_move_out_from_slab_middle_A": {"F": -0.01}, "moment_within_spheres_of_topmost_atoms_μB": {"Fe": 3.49}, "their_moment_within_spheres_in_the_crystal_μB": {"Fe": 3.49}}, "ground_state": {"method": "r²SCAN+U+rVV10", "program": "dft", "energy_above_hull_meV_per_atom": 27, "magnetic_order": "antiferromagnetic", "kind_of_order_is_decided_in_this_method": false}, "notes_on_the_results": {"notes": ["In HSE06 the crystal and the slab may have their open shells in different states, so its band edges are less sure.", "The remaining notes are on the crystal's structure and ground state.", "The magnetic order is undecided, since the lowest states are too close to rank with confidence.", "The gap depends on the order: in r²SCAN+U+rVV10 and on the same k-points, another state, with a net moment of 4.0 μB per formula unit, has a gap that is 0.06 eV narrower."]}, "run_times": {"this_property": ["The learned potential PET-OMat, first guess at the structure, which DFT may not use (22 atoms): 8 s on 4 vCPUs (Intel Xeon).", "The learned potential PET-OMat, screening and relaxations of candidate slabs, 4 runs: from 1.8 min (at most 96 atoms, 1 face) to 11 min (at most 200 atoms, 4 faces) on 16 vCPUs (AMD EPYC), summing to 22 min.", "r²SCAN+U+rVV10 relaxation in a fixed cell, 8 runs (spin-polarised): from 42 s (22 atoms, 60 k-points, 5 steps) to 9.3 min (110 atoms, 6 k-points, cell with vacuum, 6 steps) on 16 vCPUs (Intel Xeon), summing to 27 min.", "r²SCAN+U+rVV10 single point, 10 runs (spin-polarised): from 8 s (22 atoms, 60 k-points) to 4.7 min (110 atoms, 12 k-points, cell with vacuum) on 16 vCPUs, summing to 15 min.", "r²SCAN+U+rVV10 single point with band energies, 3 runs (spin-polarised): from 8 s (22 atoms, 36 k-points, bands at 1 k-point) to 6.0 min (110 atoms, 12 k-points, bands at 20 k-points, cell with vacuum) on 16 vCPUs, summing to 9.7 min.", "r²SCAN+U+rVV10 single point with band energies (22 atoms, 24 k-points, bands at 1 k-point, spin-polarised): 16 s on 4 vCPUs (Intel Xeon).", "HSE06 single point with band energies (22 atoms, 24 k-points, bands at 3 k-points, spin-polarised): 35 s on 16 vCPUs (AMD EPYC).", "HSE06 single point, 2 runs (66 atoms, spin-polarised, cell with vacuum): 62 min (4 k-points) and 82 min (6 k-points) on 16 vCPUs (Intel Xeon).", "HSE06 single point, with its SCF unconverged (66 atoms, 6 k-points, spin-polarised, cell with vacuum): 17 min on 16 vCPUs (Intel Xeon).", "Together these used 63 vCPU-hours.", "These runs were for 3 cuts of its faces together."]}}